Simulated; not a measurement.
{"material": "RhSi on GaAs(001)", "family": "semiconductors under one contact", "design": {"semiconductor": "GaAs", "face": "(001)", "contact": "RhSi"}, "name": "RhSi on GaAs(001)", "semiconductor": "GaAs", "semiconductor_face": "(001)", "contact": "RhSi", "contact_structure": "FeSi type", "contact_space_group": "P2_13", "spin": "none, so any magnetic order is left out", "terminating_element": null, "segregated_element": null, "method": "Periodic cells of alternating semiconductor and contact, each with two interfaces and its own orientation of the contact, which takes the strain. The learned potential PET-MAD chose each cell's endings and arrangement. Our DFT code then relaxed all but the semiconductor's middle in r²SCAN (PAW, 480 eV). A barrier joins r²SCAN's Fermi level to the bulk's HSE06 band edges through the electrostatic potential in that middle, with spin–orbit coupling in the valence edge. It and the interface energy are means of the cell's two interfaces. The interface energy is against the bulk semiconductor and the strained contact, whose strain energy is the learned potential's, at the chemical potentials given, which are in the middle of any range that is left free, and against the pure element for any added atoms. That with no reservoir has each cell at the potentials that favour it least, of those that the two crystals allow. A relaxation has settled once its forces are under 0.12 eV/Å and the next step promises under 0.03 eV, or once they are under 0.35 eV/Å and two steps have gained under 0.03 eV.", "check_against_measurements": {"summary": "The calculated electron barriers were compared with 84 published values, for cleanly laid metals and a few silicides on 16 semiconductors, and their difference between two semiconductors under one contact was 0.42 eV off (root mean square), or 0.38 eV without two partly finished cases. Diamond, SiC, GaN and ZnO were then set aside, as their barriers had been 0.6 to 1.2 eV off in separate checks of changing the contact, and on the other eleven it was 0.30 eV off, against 0.58 eV for predicting none, with barriers that were 0.16 eV too low on average, and nearly 0.4 eV on ZnS, ZnTe and CdTe. The difference between two contacts on one III–V crystal was worse than predicting none, and so was that between two nitrides or other such compounds on Si or Ge. On Ge, counting a later comparison, six of the seven contacts that were calculated under 0.35 eV measure 0.49 to 0.60. The ordered alloys, InAs, GaSb, AlSb, AlP, BP, BAs, BeTe, CdSe, the polar faces of CdS, compound contacts on any of these but Si and Ge, hole barriers, interface energies and the effect of changing the face are unchecked.", "properties": {"electron barrier": {"bar": "missed, with an error in a change of 0.42 eV, against a bar of 0.40 and 1.50 for predicting no change, once two partly finished cases are counted", "least_change_taken_as_resolved": "0.45 eV"}}, "failed": {"a barrier's change between two contacts on one III–V crystal": "an error in a change of 0.22 eV, against a bar of 0.40 and 0.17 for predicting no change", "a barrier's change between two nitrides or other such compounds on Si or Ge": "an error in a change of 0.36 eV, against a bar of 0.40 and 0.26 for predicting no change"}}, "notes": ["arsenic's chemical potential is against its layers as r²SCAN relaxed them, which lie much further apart than in grey arsenic", "every interface is clean and at 0 K; the search lets the outer 3 to 4 Å of each crystal mix, which for a reactive metal can take up most or all of the contact, as that may be only 11 Å thick", "the search is short and can miss the lowest arrangement, and the barriers have no image lowering or band bending", "the k-mesh is shifted to leave out the zone's centre, so states at a band's very edge aren't sampled; a negative barrier means that the Fermi level lies in the band, and its size is rough", "VASP supplied the band edges' small steps from the k-mesh to the true extrema, and the spin–orbit shift"], "electron_barrier_eV": 0.67, "hole_barrier_eV": 0.56, "hse06_band_gap_eV": 1.23, "interface_energy_J_per_m2": 1.33, "interface_energy_with_no_reservoir_J_per_m2": 1.77, "values_are": "means over the cells", "cells_without_a_result": 0, "barrier_standard_error_eV": 0.07, "barrier_standard_error_is": "from the 0.14 eV by which such a contact's cells usually scatter", "chemical_potentials_against_the_elements_eV": {"Ga": -0.45, "As": -0.45, "Rh": -0.81, "Si": -0.81}, "cells": [{"contact_face": "(110)", "contact_strains_percent": [4.9, -1.1], "area_angstrom2": 96.5, "formula": "As48Ga49Rh47Si41", "electron_barrier_eV": 0.67, "hole_barrier_eV": 0.56, "interface_energy_J_per_m2": 1.22, "rough_electron_barriers_at_the_semiconductors_upper_and_lower_faces_from_the_field_in_its_middle_eV": [0.77, 0.57], "k_mesh": [4, 2, 1], "largest_force_eV_per_angstrom": 0.045, "relaxation_settled": true, "thickest_mixed_layer_angstrom": 0.0, "contact_atoms": 88, "contact_atoms_over_3.6_angstrom_from_the_semiconductors": 56, "structure_from_the_learned_potential": {"lattice_angstrom": [[8.019, 0.0, 0.0], [0.0, 12.029, 0.0], [3.328, -6.045, 35.392]], "species": ["Si", "Si", "Si", "Si", "Si", "Si", "Si", "Si", "Si", "Rh", "Rh", "Rh", "Si", "Si", "Si", "Rh", "Rh", "Rh", "Rh", "Rh", "Rh", "Si", "Si", "Rh", "Rh", "Ga", "Ga", "Ga", "Ga", "Ga", "Ga", "Ga", "As", "As", "As", "As", "As", "As", "Ga", "Ga", "Ga", "Ga", "Ga", "Ga", "As", "As", "As", "As", "As", "As", "Ga", "Ga", "Ga", "Ga", "Ga", "Ga", "As", "As", "As", "As", "As", "As", "Ga", "Ga", "Ga", "Ga", "Ga", "Ga", "As", "As", "As", "As", "As", "As", "Ga", "Ga", "Ga", "Ga", "Ga", "Ga", "As", "As", "As", "As", "As", "As", "Ga", "Ga", "Ga", "Ga", "Ga", "Ga", "As", "As", "As", "As", "As", "As", "Ga", "Ga", "Ga", "Ga", "Ga", "Ga", "As", "As", "As", "As", "As", "As", "Ga", "Ga", "Ga", "Ga", "Ga", "Ga", "As", "As", "As", "As", "As", "As", "Rh", "Rh", "Rh", "Si", "Si", "Si", "Rh", "Rh", "Rh", "Rh", "Rh", "Rh", "Si", "Si", "Si", "Rh", "Rh", "Rh", "Si", "Si", "Si", "Si", "Si", "Si", "Rh", "Rh", "Rh", "Si", "Si", "Si", "Rh", "Rh", "Rh", "Rh", "Rh", "Rh", "Rh", "Rh", "Rh", "Si", "Si", "Si", "Si", "Si", "Si", "Si", "Si", "Si", "Si", "Si", "Si", "Rh", "Rh", "Rh", "Rh", "Rh", "Rh", "Rh", "Rh", "Rh", "Rh", "Rh", "Rh"], "cartesian_positions_angstrom": [[5.136, 10.119, -14.517], [7.769, 6.05, -14.443], [2.417, 2.1, -14.446], [6.768, 0.379, -13.979], [1.484, 8.393, -13.934], [4.133, 4.329, -13.866], [1.569, 11.388, -13.479], [4.313, 7.471, -13.431], [6.881, 3.589, -13.288], [3.42, 10.031, -12.86], [6.088, 5.906, -12.762], [0.702, 2.224, -12.729], [6.875, 8.361, -12.737], [1.531, 4.432, -12.72], [4.147, 0.31, -12.55], [6.115, 10.706, -12.276], [3.391, 2.603, -12.252], [0.713, 6.626, -12.069], [6.05, 1.693, -12.116], [0.751, 9.612, -12.046], [3.402, 5.726, -12.026], [2.587, 8.07, -11.523], [7.732, 0.16, -11.511], [4.956, 8.146, -11.268], [1.988, 0.07, -11.252], [5.126, 4.065, -11.224], [6.815, 6.288, -10.391], [1.923, 2.357, -10.329], [1.831, 6.009, -9.927], [5.892, 10.129, -9.948], [1.928, 10.014, -9.86], [6.064, 1.906, -9.733], [6.056, 4.126, -8.658], [6.048, 7.993, -8.643], [2.053, 0.118, -8.561], [1.93, 4.011, -8.546], [2.069, 8.005, -8.444], [5.991, 11.971, -8.353], [4.027, 4.015, -7.188], [0.019, 8.048, -7.108], [4.088, 7.972, -7.089], [7.994, 4.01, -7.084], [0.065, 12.017, -7.093], [3.961, -0.006, -7.021], [4.009, 2.039, -5.69], [4.017, 5.975, -5.688], [4.017, 9.988, -5.67], [8.015, 1.998, -5.68], [8.008, 6.028, -5.691], [8.025, 10.027, -5.67], [6.015, 10.024, -4.253], [6.015, 2.005, -4.253], [6.015, 6.015, -4.253], [2.005, 10.024, -4.253], [2.005, 2.005, -4.253], [2.005, 6.015, -4.253], [6.015, 0.0, -2.835], [6.015, 4.01, -2.835], [6.015, 8.019, -2.835], [2.005, 12.029, -2.835], [2.005, 4.01, -2.835], [2.005, 8.019, -2.835], [0.0, 8.019, -1.418], [0.0, 0.0, -1.418], [0.0, 4.01, -1.418], [4.01, 8.019, -1.418], [4.01, 0.0, -1.418], [4.01, 4.01, -1.418], [0.0, 10.024, 0.0], [0.0, 2.005, 0.0], [0.0, 6.015, 0.0], [4.01, 10.024, 0.0], [4.01, 2.005, 0.0], [4.01, 6.015, 0.0], [2.005, 6.015, 1.418], [2.005, 10.024, 1.418], [2.005, 2.005, 1.418], [6.015, 6.015, 1.418], [6.015, 10.024, 1.418], [6.015, 2.005, 1.418], [2.005, 8.019, 2.835], [2.005, 12.029, 2.835], [2.005, 4.01, 2.835], [6.015, 8.019, 2.835], [6.015, 12.029, 2.835], [6.015, 4.01, 2.835], [4.01, 4.01, 4.253], [4.01, 8.019, 4.253], [4.01, 0.0, 4.253], [8.019, 4.01, 4.253], [8.019, 8.019, 4.253], [8.019, 0.0, 4.253], [3.994, 6.006, 5.653], [3.996, 10.032, 5.67], [4.002, 2.002, 5.652], [8.025, 5.996, 5.694], [8.027, 10.05, 5.704], [8.028, 1.999, 5.673], [5.978, 5.991, 7.067], [6.004, 1.965, 7.058], [5.987, 10.084, 7.094], [2.031, 5.986, 7.116], [2.018, 1.998, 7.097], [2.027, 10.073, 7.138], [5.996, 8.026, 8.43], [5.883, 3.948, 8.475], [2.01, 8.014, 8.502], [2.04, 3.966, 8.562], [2.202, 0.067, 8.592], [5.95, 0.049, 8.578], [0.071, 12.009, 9.727], [7.916, 4.073, 9.765], [7.968, 7.953, 9.853], [4.042, 8.106, 9.882], [4.045, 3.702, 10.151], [4.098, 0.367, 10.364], [0.252, 10.002, 11.138], [3.633, 6.035, 11.205], [7.659, 5.984, 11.255], [7.81, 1.969, 11.294], [4.559, 10.077, 11.299], [1.988, 3.365, 12.024], [3.981, 2.094, 12.251], [1.578, 5.917, 12.652], [6.517, 10.012, 12.758], [4.948, 4.259, 12.846], [2.049, 8.222, 12.936], [7.306, 0.172, 12.974], [1.26, 1.481, 13.451], [1.207, 10.536, 13.374], [6.656, 2.543, 13.485], [6.792, 5.557, 13.532], [4.101, 6.477, 13.57], [3.849, 9.575, 13.563], [3.138, 11.983, 13.313], [5.759, 8.049, 14.082], [0.426, 4.019, 14.25], [5.288, 0.086, 14.301], [2.857, 3.861, 14.304], [0.13, 8.023, 14.374], [4.687, 2.292, 14.822], [2.162, 6.282, 14.962], [7.444, 10.266, 14.987], [7.487, 1.357, 15.361], [2.099, 9.427, 15.356], [4.894, 5.342, 15.402], [6.764, 3.992, 15.987], [1.282, -0.112, 15.932], [4.072, 8.039, 15.949], [4.656, 10.404, 15.864], [7.437, 6.342, 15.924], [2.167, 2.17, 15.893], [1.432, 4.495, 16.651], [3.99, 0.575, 16.745], [6.743, 8.58, 16.768], [4.081, 3.559, 16.834], [6.616, 11.596, 16.796], [1.375, 7.532, 16.835], [5.451, 6.079, 17.596], [0.141, 1.99, 17.582], [2.747, 10.041, 17.593], [3.107, 6.035, 17.562], [5.774, 2.017, 17.566], [0.384, 10.118, 17.596], [2.103, 0.314, 18.178], [4.828, 8.391, 18.199], [7.572, 4.306, 18.206], [2.159, 3.313, 18.61], [4.776, 11.382, 18.648], [7.498, 7.305, 18.618], [4.778, 4.325, 19.22], [7.458, 0.308, 19.257], [2.097, 8.327, 19.258], [4.061, 1.982, 19.222], [6.7, 10.052, 19.263], [1.373, 5.891, 19.183], [6.762, 2.524, 20.026], [1.36, 10.567, 20.047], [4.04, 6.591, 20.072], [1.39, 1.502, 20.133], [4.022, 9.549, 20.093], [6.692, 5.486, 20.062], [2.84, 3.989, 20.808], [5.411, 0.037, 20.863], [0.121, 7.978, 20.776]]}, "structure_relaxed_in_r2scan": {"lattice_angstrom": [[8.019, 0.0, 0.0], [0.0, 12.029, 0.0], [3.234, -6.119, 35.314]], "species": ["Si", "Si", "Si", "Si", "Si", "Si", "Si", "Si", "Si", "Rh", "Rh", "Rh", "Si", "Si", "Si", "Rh", "Rh", "Rh", "Rh", "Rh", "Rh", "Si", "Si", "Rh", "Rh", "Ga", "Ga", "Ga", "Ga", "Ga", "Ga", "Ga", "As", "As", "As", "As", "As", "As", "Ga", "Ga", "Ga", "Ga", "Ga", "Ga", "As", "As", "As", "As", "As", "As", "Ga", "Ga", "Ga", "Ga", "Ga", "Ga", "As", "As", "As", "As", "As", "As", "Ga", "Ga", "Ga", "Ga", "Ga", "Ga", "As", "As", "As", "As", "As", "As", "Ga", "Ga", "Ga", "Ga", "Ga", "Ga", "As", "As", "As", "As", "As", "As", "Ga", "Ga", "Ga", "Ga", "Ga", "Ga", "As", "As", "As", "As", "As", "As", "Ga", "Ga", "Ga", "Ga", "Ga", "Ga", "As", "As", "As", "As", "As", "As", "Ga", "Ga", "Ga", "Ga", "Ga", "Ga", "As", "As", "As", "As", "As", "As", "Rh", "Rh", "Rh", "Si", "Si", "Si", "Rh", "Rh", "Rh", "Rh", "Rh", "Rh", "Si", "Si", "Si", "Rh", "Rh", "Rh", "Si", "Si", "Si", "Si", "Si", "Si", "Rh", "Rh", "Rh", "Si", "Si", "Si", "Rh", "Rh", "Rh", "Rh", "Rh", "Rh", "Rh", "Rh", "Rh", "Si", "Si", "Si", "Si", "Si", "Si", "Si", "Si", "Si", "Si", "Si", "Si", "Rh", "Rh", "Rh", "Rh", "Rh", "Rh", "Rh", "Rh", "Rh", "Rh", "Rh", "Rh"], "cartesian_positions_angstrom": [[5.212, 10.121, -14.511], [7.863, 6.1, -14.459], [2.494, 2.13, -14.432], [6.842, 0.449, -13.966], [1.554, 8.435, -13.914], [4.201, 4.397, -13.852], [1.592, 11.411, -13.488], [4.32, 7.544, -13.415], [6.876, 3.577, -13.336], [3.486, 9.988, -12.824], [6.139, 5.905, -12.781], [0.755, 2.234, -12.706], [6.919, 8.401, -12.786], [1.592, 4.457, -12.753], [4.178, 0.375, -12.695], [6.196, 10.738, -12.295], [3.451, 2.664, -12.268], [0.792, 6.643, -12.119], [6.092, 1.721, -12.062], [0.816, 9.621, -12.026], [3.452, 5.768, -11.99], [2.686, 8.073, -11.522], [7.809, 0.191, -11.529], [5.072, 8.168, -11.21], [2.036, 0.078, -11.23], [5.209, 4.114, -11.2], [6.89, 6.323, -10.435], [1.894, 2.403, -10.393], [1.868, 6.034, -9.924], [5.738, 10.184, -9.97], [1.945, 10.03, -9.823], [6.051, 1.952, -9.688], [6.058, 4.152, -8.602], [6.052, 7.976, -8.653], [2.04, 0.15, -8.564], [1.938, 4.015, -8.553], [2.081, 8.008, -8.422], [5.949, 11.983, -8.346], [4.027, 4.009, -7.183], [0.002, 8.065, -7.127], [4.111, 7.955, -7.086], [8.005, 4.022, -7.074], [0.058, 12.012, -7.107], [3.931, -0.009, -7.002], [4.003, 2.038, -5.677], [4.011, 5.967, -5.677], [4.014, 9.978, -5.663], [8.011, 1.999, -5.683], [8.013, 6.046, -5.688], [8.022, 10.031, -5.668], [6.015, 10.024, -4.253], [6.015, 2.005, -4.253], [6.015, 6.015, -4.253], [2.005, 10.024, -4.253], [2.005, 2.005, -4.253], [2.005, 6.015, -4.253], [6.015, 0.0, -2.835], [6.015, 4.01, -2.835], [6.015, 8.019, -2.835], [2.005, 12.029, -2.835], [2.005, 4.01, -2.835], [2.005, 8.019, -2.835], [0.0, 8.019, -1.418], [0.0, 0.0, -1.418], [0.0, 4.01, -1.418], [4.01, 8.019, -1.418], [4.01, 0.0, -1.418], [4.01, 4.01, -1.418], [0.0, 10.024, 0.0], [0.0, 2.005, 0.0], [0.0, 6.015, 0.0], [4.01, 10.024, 0.0], [4.01, 2.005, 0.0], [4.01, 6.015, 0.0], [2.005, 6.015, 1.418], [2.005, 10.024, 1.418], [2.005, 2.005, 1.418], [6.015, 6.015, 1.418], [6.015, 10.024, 1.418], [6.015, 2.005, 1.418], [2.005, 8.019, 2.835], [2.005, 12.029, 2.835], [2.005, 4.01, 2.835], [6.015, 8.019, 2.835], [6.015, 12.029, 2.835], [6.015, 4.01, 2.835], [4.01, 4.01, 4.253], [4.01, 8.019, 4.253], [4.01, 0.0, 4.253], [8.019, 4.01, 4.253], [8.019, 8.019, 4.253], [8.019, 0.0, 4.253], [4.006, 6.008, 5.648], [3.998, 10.033, 5.669], [4.005, 2.004, 5.648], [8.037, 5.998, 5.691], [8.028, 10.05, 5.699], [8.03, 2.001, 5.672], [5.992, 5.995, 7.065], [6.007, 1.966, 7.058], [5.991, 10.087, 7.093], [2.046, 5.987, 7.112], [2.02, 1.995, 7.094], [2.024, 10.078, 7.141], [6.02, 8.029, 8.419], [5.886, 3.959, 8.47], [2.047, 8.014, 8.492], [2.039, 3.97, 8.547], [2.208, 0.07, 8.59], [5.955, 0.047, 8.57], [0.079, 12.003, 9.74], [7.924, 4.094, 9.775], [8.004, 7.939, 9.841], [4.086, 8.119, 9.907], [4.03, 3.711, 10.122], [4.104, 0.392, 10.348], [0.269, 9.985, 11.118], [3.604, 6.043, 11.186], [7.656, 5.995, 11.277], [7.755, 1.977, 11.29], [4.614, 10.098, 11.303], [1.946, 3.314, 12.026], [3.975, 2.145, 12.189], [1.601, 5.939, 12.623], [6.559, 10.031, 12.763], [4.984, 4.243, 12.867], [2.084, 8.217, 12.953], [7.364, 0.158, 13.029], [1.296, 1.496, 13.571], [1.256, 10.502, 13.354], [6.674, 2.507, 13.476], [6.818, 5.55, 13.572], [4.13, 6.472, 13.557], [3.911, 9.56, 13.581], [3.175, 11.98, 13.328], [5.798, 8.036, 14.164], [0.415, 4.014, 14.308], [5.336, 0.051, 14.336], [2.88, 3.849, 14.286], [0.198, 7.999, 14.395], [4.679, 2.279, 14.839], [2.148, 6.347, 14.964], [7.44, 10.277, 15.012], [7.464, 1.331, 15.394], [2.102, 9.419, 15.363], [4.857, 5.304, 15.406], [6.694, 3.871, 15.974], [1.211, -0.251, 15.967], [3.999, 7.936, 15.946], [4.691, 10.364, 15.891], [7.472, 6.299, 15.936], [2.149, 2.148, 15.898], [1.365, 4.588, 16.561], [3.957, 0.614, 16.678], [6.665, 8.608, 16.663], [4.005, 3.592, 16.905], [6.578, 11.653, 16.913], [1.312, 7.608, 16.938], [5.538, 6.043, 17.585], [0.233, 2.001, 17.566], [2.857, 10.029, 17.586], [3.102, 6.053, 17.559], [5.752, 2.021, 17.574], [0.389, 10.06, 17.582], [2.091, 0.334, 18.178], [4.791, 8.385, 18.197], [7.5, 4.344, 18.193], [2.127, 3.319, 18.562], [4.75, 11.366, 18.618], [7.457, 7.336, 18.598], [4.798, 4.286, 19.186], [7.432, 0.282, 19.213], [2.096, 8.309, 19.225], [3.942, 1.825, 19.217], [6.628, 9.89, 19.225], [1.292, 5.774, 19.15], [6.656, 2.608, 19.862], [1.281, 10.658, 19.886], [3.965, 6.666, 19.924], [1.292, 1.576, 20.211], [3.948, 9.601, 20.166], [6.636, 5.571, 20.178], [2.904, 3.999, 20.75], [5.503, 0.014, 20.815], [0.181, 8.004, 20.752]]}}, {"contact_face": "(110)", "contact_strains_percent": [4.9, -1.1], "area_angstrom2": 96.5, "formula": "As48Ga54Rh48Si42", "electron_barrier_eV": 0.78, "hole_barrier_eV": 0.44, "interface_energy_J_per_m2": 1.29, "rough_electron_barriers_at_the_semiconductors_upper_and_lower_faces_from_the_field_in_its_middle_eV": [0.84, 0.73], "k_mesh": [4, 2, 1], "largest_force_eV_per_angstrom": 0.071, "relaxation_settled": true, "thickest_mixed_layer_angstrom": 0.0, "contact_atoms": 90, "contact_atoms_over_3.6_angstrom_from_the_semiconductors": 56, "structure_from_the_learned_potential": {"lattice_angstrom": [[8.019, 0.0, 0.0], [0.0, 12.029, 0.0], [-1.06, -1.885, 36.909]], "species": ["Si", "Si", "Si", "Si", "Si", "Si", "Si", "Si", "Si", "Rh", "Rh", "Rh", "Si", "Si", "Rh", "Rh", "Rh", "Rh", "Rh", "Si", "Rh", "Si", "Si", "Rh", "Si", "Rh", "Rh", "Ga", "Ga", "Ga", "Ga", "Ga", "Ga", "As", "As", "As", "As", "As", "As", "Ga", "Ga", "Ga", "Ga", "Ga", "Ga", "As", "As", "As", "As", "As", "As", "Ga", "Ga", "Ga", "Ga", "Ga", "Ga", "As", "As", "As", "As", "As", "As", "Ga", "Ga", "Ga", "Ga", "Ga", "Ga", "As", "As", "As", "As", "As", "As", "Ga", "Ga", "Ga", "Ga", "Ga", "Ga", "As", "As", "As", "As", "As", "As", "Ga", "Ga", "Ga", "Ga", "Ga", "Ga", "As", "As", "As", "As", "As", "As", "Ga", "Ga", "Ga", "Ga", "Ga", "Ga", "As", "As", "As", "As", "As", "As", "Ga", "Ga", "Ga", "Ga", "Ga", "Ga", "As", "As", "As", "As", "As", "As", "Ga", "Ga", "Ga", "Ga", "Ga", "Ga", "Rh", "Rh", "Si", "Si", "Si", "Rh", "Rh", "Rh", "Rh", "Rh", "Rh", "Rh", "Si", "Si", "Si", "Rh", "Rh", "Rh", "Si", "Si", "Si", "Si", "Si", "Si", "Rh", "Rh", "Rh", "Si", "Si", "Si", "Rh", "Rh", "Rh", "Rh", "Rh", "Rh", "Rh", "Rh", "Rh", "Si", "Si", "Si", "Si", "Si", "Si", "Si", "Si", "Si", "Si", "Si", "Si", "Rh", "Rh", "Rh", "Rh", "Rh", "Rh", "Rh", "Rh", "Rh", "Rh", "Rh", "Rh"], "cartesian_positions_angstrom": [[2.698, 1.998, -14.474], [0.003, 9.928, -14.406], [5.478, 6.116, -14.405], [5.287, 1.063, -13.933], [2.659, 9.124, -13.873], [8.015, 5.113, -13.894], [2.609, 5.971, -13.563], [0.135, 1.926, -13.401], [5.526, 10.027, -13.31], [1.972, 3.698, -12.9], [4.871, 7.824, -12.806], [7.332, 11.609, -12.801], [1.769, 11.773, -12.667], [4.458, 3.698, -12.668], [6.267, 5.304, -12.178], [3.51, 1.325, -12.136], [6.215, 2.19, -12.113], [0.897, 9.226, -12.038], [3.549, 10.291, -11.984], [7.038, 7.738, -11.848], [0.879, 6.24, -11.879], [2.821, 7.887, -11.553], [0.019, 3.907, -11.467], [3.597, 5.608, -11.424], [5.284, 12.0, -11.387], [0.786, 1.594, -11.068], [6.178, 9.831, -10.674], [2.767, 3.106, -10.516], [0.18, 11.136, -10.496], [5.556, 5.887, -9.873], [2.43, 9.965, -9.818], [6.609, 1.923, -9.698], [2.017, 6.116, -9.612], [1.747, 0.246, -8.821], [6.011, 8.078, -8.769], [5.93, 11.72, -8.726], [6.071, 3.944, -8.395], [2.113, 4.074, -8.346], [2.036, 8.133, -8.281], [3.93, 12.015, -7.256], [7.958, 11.964, -7.15], [7.896, 8.04, -7.14], [4.141, 8.06, -7.088], [0.025, 3.976, -7.008], [4.105, 4.007, -6.97], [4.0, 1.94, -5.7], [4.053, 6.054, -5.649], [4.004, 10.068, -5.704], [8.003, 1.936, -5.676], [8.023, 6.034, -5.683], [7.994, 10.011, -5.682], [6.015, 10.024, -4.253], [6.015, 2.005, -4.253], [6.015, 6.015, -4.253], [2.005, 10.024, -4.253], [2.005, 2.005, -4.253], [2.005, 6.015, -4.253], [6.015, 0.0, -2.835], [6.015, 4.01, -2.835], [6.015, 8.019, -2.835], [2.005, 12.029, -2.835], [2.005, 4.01, -2.835], [2.005, 8.019, -2.835], [0.0, 8.019, -1.418], [0.0, 0.0, -1.418], [0.0, 4.01, -1.418], [4.01, 8.019, -1.418], [4.01, 0.0, -1.418], [4.01, 4.01, -1.418], [0.0, 10.024, 0.0], [0.0, 2.005, 0.0], [0.0, 6.015, 0.0], [4.01, 10.024, 0.0], [4.01, 2.005, 0.0], [4.01, 6.015, 0.0], [2.005, 6.015, 1.418], [2.005, 10.024, 1.418], [2.005, 2.005, 1.418], [6.015, 6.015, 1.418], [6.015, 10.024, 1.418], [6.015, 2.005, 1.418], [2.005, 8.019, 2.835], [2.005, 12.029, 2.835], [2.005, 4.01, 2.835], [6.015, 8.019, 2.835], [6.015, 12.029, 2.835], [6.015, 4.01, 2.835], [4.01, 4.01, 4.253], [4.01, 8.019, 4.253], [4.01, 0.0, 4.253], [8.019, 4.01, 4.253], [8.019, 8.019, 4.253], [8.019, 0.0, 4.253], [4.013, 6.014, 5.681], [4.008, 10.025, 5.668], [4.009, 2.003, 5.679], [8.016, 6.014, 5.668], [8.02, 10.025, 5.663], [8.015, 2.003, 5.666], [6.018, 10.033, 7.081], [2.001, 10.032, 7.087], [1.993, 2.009, 7.093], [1.995, 6.013, 7.094], [6.021, 2.003, 7.102], [6.023, 6.016, 7.11], [1.966, 8.027, 8.501], [5.998, 8.045, 8.51], [1.995, 12.03, 8.508], [2.004, 4.009, 8.517], [6.04, 12.018, 8.52], [6.054, 4.001, 8.527], [4.016, 12.015, 9.9], [4.027, 4.01, 9.902], [3.973, 8.031, 9.906], [7.991, 8.06, 9.944], [0.015, 12.011, 9.978], [0.032, 3.99, 9.985], [4.016, 6.015, 11.305], [4.117, 1.989, 11.338], [3.809, 10.043, 11.345], [7.91, 6.068, 11.374], [0.126, 1.957, 11.419], [7.99, 10.018, 11.497], [1.963, 6.124, 12.644], [5.835, 10.042, 12.661], [6.105, 2.193, 12.817], [2.191, 1.862, 12.851], [5.941, 5.821, 12.906], [1.911, 10.15, 13.167], [3.39, 11.968, 14.142], [1.06, 7.986, 14.184], [0.608, 4.08, 14.436], [5.823, 11.956, 14.407], [3.364, 7.936, 14.412], [6.322, 3.951, 14.463], [5.061, 9.552, 14.965], [7.576, 1.446, 15.006], [2.39, 5.541, 15.022], [7.718, 10.571, 15.148], [2.221, 2.56, 15.208], [5.09, 6.539, 15.162], [6.975, 8.232, 15.495], [1.519, 0.22, 15.564], [4.223, 4.183, 15.642], [4.935, 1.789, 15.841], [2.382, 9.869, 15.841], [7.752, 5.953, 15.897], [4.138, 11.369, 16.356], [1.562, 7.33, 16.41], [6.846, 3.096, 16.584], [6.947, 0.134, 16.884], [1.595, 4.239, 16.905], [4.34, 8.22, 16.889], [6.291, 9.842, 17.524], [0.864, 1.824, 17.575], [3.662, 5.843, 17.529], [0.632, 9.902, 17.435], [6.021, 5.964, 17.475], [3.25, 1.902, 17.482], [5.04, 3.329, 18.298], [7.766, 7.393, 18.356], [2.347, 11.378, 18.284], [5.006, 0.361, 18.341], [7.706, 4.43, 18.364], [2.39, 8.414, 18.351], [7.676, 11.766, 19.155], [2.378, 3.849, 19.139], [5.059, 7.83, 19.138], [6.953, 2.121, 19.175], [1.683, 6.193, 19.157], [4.288, 10.164, 19.119], [1.547, 1.128, 19.749], [4.314, 5.189, 19.748], [6.939, 9.213, 19.749], [4.201, 2.157, 20.16], [6.985, 6.173, 20.21], [1.554, 10.179, 20.18], [5.97, 11.856, 20.822], [0.666, 3.953, 20.79], [3.355, 7.888, 20.824], [3.6, 11.883, 20.775], [6.317, 3.853, 20.78], [0.981, 7.878, 20.822], [2.49, 5.427, 21.585], [5.056, 9.422, 21.549], [7.686, 1.334, 21.553], [2.297, 2.37, 21.611], [5.116, 6.444, 21.646], [7.701, 10.361, 21.732], [4.985, 1.838, 22.368], [7.816, 5.713, 22.417], [2.358, 9.806, 22.407]]}, "structure_relaxed_in_r2scan": {"lattice_angstrom": [[8.019, 0.0, 0.0], [0.0, 12.029, 0.0], [-1.136, -1.86, 36.858]], "species": ["Si", "Si", "Si", "Si", "Si", "Si", "Si", "Si", "Si", "Rh", "Rh", "Rh", "Si", "Si", "Rh", "Rh", "Rh", "Rh", "Rh", "Si", "Rh", "Si", "Si", "Rh", "Si", "Rh", "Rh", "Ga", "Ga", "Ga", "Ga", "Ga", "Ga", "As", "As", "As", "As", "As", "As", "Ga", "Ga", "Ga", "Ga", "Ga", "Ga", "As", "As", "As", "As", "As", "As", "Ga", "Ga", "Ga", "Ga", "Ga", "Ga", "As", "As", "As", "As", "As", "As", "Ga", "Ga", "Ga", "Ga", "Ga", "Ga", "As", "As", "As", "As", "As", "As", "Ga", "Ga", "Ga", "Ga", "Ga", "Ga", "As", "As", "As", "As", "As", "As", "Ga", "Ga", "Ga", "Ga", "Ga", "Ga", "As", "As", "As", "As", "As", "As", "Ga", "Ga", "Ga", "Ga", "Ga", "Ga", "As", "As", "As", "As", "As", "As", "Ga", "Ga", "Ga", "Ga", "Ga", "Ga", "As", "As", "As", "As", "As", "As", "Ga", "Ga", "Ga", "Ga", "Ga", "Ga", "Rh", "Rh", "Si", "Si", "Si", "Rh", "Rh", "Rh", "Rh", "Rh", "Rh", "Rh", "Si", "Si", "Si", "Rh", "Rh", "Rh", "Si", "Si", "Si", "Si", "Si", "Si", "Rh", "Rh", "Rh", "Si", "Si", "Si", "Rh", "Rh", "Rh", "Rh", "Rh", "Rh", "Rh", "Rh", "Rh", "Si", "Si", "Si", "Si", "Si", "Si", "Si", "Si", "Si", "Si", "Si", "Si", "Rh", "Rh", "Rh", "Rh", "Rh", "Rh", "Rh", "Rh", "Rh", "Rh", "Rh", "Rh"], "cartesian_positions_angstrom": [[2.71, 2.003, -14.464], [0.006, 9.946, -14.402], [5.466, 6.106, -14.436], [5.346, 1.069, -13.929], [2.691, 9.146, -13.894], [8.043, 5.16, -13.902], [2.61, 6.034, -13.591], [0.12, 2.035, -13.429], [5.48, 10.066, -13.374], [1.94, 3.742, -12.922], [4.864, 7.814, -12.843], [7.256, 11.634, -12.818], [1.771, 11.81, -12.709], [4.466, 3.724, -12.726], [6.255, 5.306, -12.201], [3.512, 1.363, -12.18], [6.207, 2.218, -12.09], [0.896, 9.28, -12.091], [3.53, 10.272, -11.964], [7.037, 7.811, -11.896], [0.855, 6.271, -11.887], [2.803, 7.906, -11.581], [0.021, 3.963, -11.441], [3.549, 5.609, -11.444], [5.242, 11.998, -11.399], [0.762, 1.634, -11.104], [6.165, 9.922, -10.581], [2.729, 3.161, -10.569], [0.182, 11.205, -10.551], [5.542, 5.964, -9.922], [2.374, 9.974, -9.806], [6.542, 1.907, -9.694], [1.912, 6.135, -9.619], [1.824, 0.25, -8.806], [5.996, 8.128, -8.76], [5.997, 11.74, -8.656], [6.039, 3.98, -8.437], [2.094, 4.076, -8.363], [2.009, 8.133, -8.271], [3.952, 12.032, -7.247], [8.017, 11.95, -7.14], [7.871, 8.044, -7.129], [4.135, 8.062, -7.093], [-0.007, 3.978, -7.024], [4.1, 4.011, -6.976], [4.007, 1.952, -5.688], [4.044, 6.056, -5.651], [4.003, 10.075, -5.7], [8.008, 1.939, -5.679], [8.018, 6.032, -5.682], [8.003, 10.006, -5.659], [6.015, 10.024, -4.253], [6.015, 2.005, -4.253], [6.015, 6.015, -4.253], [2.005, 10.024, -4.253], [2.005, 2.005, -4.253], [2.005, 6.015, -4.253], [6.015, 0.0, -2.835], [6.015, 4.01, -2.835], [6.015, 8.019, -2.835], [2.005, 12.029, -2.835], [2.005, 4.01, -2.835], [2.005, 8.019, -2.835], [0.0, 8.019, -1.418], [0.0, 0.0, -1.418], [0.0, 4.01, -1.418], [4.01, 8.019, -1.418], [4.01, 0.0, -1.418], [4.01, 4.01, -1.418], [0.0, 10.024, 0.0], [0.0, 2.005, 0.0], [0.0, 6.015, 0.0], [4.01, 10.024, 0.0], [4.01, 2.005, 0.0], [4.01, 6.015, 0.0], [2.005, 6.015, 1.418], [2.005, 10.024, 1.418], [2.005, 2.005, 1.418], [6.015, 6.015, 1.418], [6.015, 10.024, 1.418], [6.015, 2.005, 1.418], [2.005, 8.019, 2.835], [2.005, 12.029, 2.835], [2.005, 4.01, 2.835], [6.015, 8.019, 2.835], [6.015, 12.029, 2.835], [6.015, 4.01, 2.835], [4.01, 4.01, 4.253], [4.01, 8.019, 4.253], [4.01, 0.0, 4.253], [8.019, 4.01, 4.253], [8.019, 8.019, 4.253], [8.019, 0.0, 4.253], [4.018, 6.013, 5.686], [4.012, 10.024, 5.669], [4.012, 2.003, 5.678], [8.018, 6.016, 5.673], [8.02, 10.023, 5.668], [8.012, 2.005, 5.666], [6.017, 10.027, 7.088], [2.007, 10.019, 7.086], [1.994, 2.004, 7.083], [2.001, 6.003, 7.096], [6.019, 1.99, 7.102], [6.028, 6.015, 7.116], [1.971, 8.013, 8.506], [5.981, 8.042, 8.528], [2.003, 12.029, 8.488], [2.025, 3.997, 8.52], [6.028, 12.009, 8.528], [6.07, 3.993, 8.519], [3.999, 12.024, 9.916], [4.054, 4.008, 9.903], [3.956, 8.032, 9.944], [7.991, 8.055, 9.935], [0.026, 12.006, 9.946], [0.046, 3.943, 9.98], [4.038, 5.997, 11.34], [4.164, 2.002, 11.334], [3.74, 10.064, 11.374], [7.933, 6.038, 11.333], [0.183, 1.924, 11.422], [7.987, 10.011, 11.448], [1.956, 6.06, 12.648], [5.822, 10.066, 12.608], [6.156, 2.06, 12.833], [2.276, 1.744, 12.882], [6.018, 5.818, 12.919], [1.794, 10.102, 13.254], [3.309, 11.85, 14.26], [1.065, 7.878, 14.24], [0.584, 4.036, 14.414], [5.816, 11.911, 14.401], [3.38, 7.963, 14.389], [6.295, 3.885, 14.458], [5.111, 9.542, 14.944], [7.577, 1.423, 15.04], [2.379, 5.498, 15.014], [7.82, 10.531, 15.212], [2.226, 2.539, 15.236], [5.089, 6.526, 15.158], [7.0, 8.216, 15.627], [1.547, 0.198, 15.776], [4.243, 4.172, 15.718], [4.954, 1.746, 15.842], [2.474, 9.685, 15.915], [7.766, 5.881, 15.904], [4.23, 11.306, 16.429], [1.634, 7.282, 16.481], [6.894, 3.126, 16.597], [6.935, 0.135, 16.898], [1.579, 4.229, 16.904], [4.306, 8.227, 16.876], [6.185, 9.887, 17.505], [0.808, 1.86, 17.56], [3.576, 5.89, 17.491], [0.623, 9.897, 17.462], [5.996, 5.958, 17.478], [3.254, 1.888, 17.495], [5.052, 3.417, 18.179], [7.798, 7.514, 18.194], [2.394, 11.495, 18.144], [5.063, 0.462, 18.441], [7.731, 4.529, 18.437], [2.419, 8.51, 18.497], [7.74, 11.682, 19.133], [2.393, 3.782, 19.111], [5.106, 7.751, 19.09], [6.923, 2.15, 19.144], [1.632, 6.211, 19.147], [4.264, 10.19, 19.119], [1.558, 1.2, 19.738], [4.284, 5.245, 19.713], [6.946, 9.269, 19.731], [4.218, 2.239, 20.138], [6.938, 6.262, 20.152], [1.55, 10.251, 20.158], [5.946, 11.916, 20.783], [0.61, 3.944, 20.75], [3.3, 7.953, 20.78], [3.472, 11.933, 20.744], [6.173, 3.912, 20.734], [0.806, 7.931, 20.788], [2.445, 5.531, 21.452], [5.074, 9.535, 21.385], [7.718, 1.47, 21.397], [2.346, 2.473, 21.666], [5.054, 6.541, 21.643], [7.713, 10.492, 21.797], [5.031, 1.785, 22.328], [7.782, 5.704, 22.352], [2.387, 9.756, 22.374]]}}, {"contact_face": "(100)", "contact_strains_percent": [-4.3, -4.3], "area_angstrom2": 80.4, "formula": "As35Ga40Rh50Si48", "electron_barrier_eV": 0.54, "hole_barrier_eV": 0.69, "interface_energy_J_per_m2": 1.39, "k_mesh": [4, 4, 1], "largest_force_eV_per_angstrom": 0.079, "relaxation_settled": true, "thickest_mixed_layer_angstrom": 0.0, "contact_atoms": 98, "contact_atoms_over_3.6_angstrom_from_the_semiconductors": 68, "structure_from_the_learned_potential": {"lattice_angstrom": [[4.01, 8.019, 0.0], [-8.019, 4.01, 0.0], [-1.711, 4.213, 37.615]], "species": ["Si", "Si", "Si", "Si", "Rh", "Rh", "Rh", "Rh", "Rh", "Rh", "Rh", "Rh", "Si", "Si", "Si", "Si", "Si", "Si", "Si", "Si", "Rh", "Rh", "Rh", "Rh", "Rh", "Ga", "Ga", "Ga", "Ga", "Ga", "As", "As", "As", "As", "As", "Ga", "Ga", "Ga", "Ga", "Ga", "As", "As", "As", "As", "As", "Ga", "Ga", "Ga", "Ga", "Ga", "As", "As", "As", "As", "As", "Ga", "Ga", "Ga", "Ga", "Ga", "As", "As", "As", "As", "As", "Ga", "Ga", "Ga", "Ga", "Ga", "As", "As", "As", "As", "As", "Ga", "Ga", "Ga", "Ga", "Ga", "As", "As", "As", "As", "As", "Ga", "Ga", "Ga", "Ga", "Ga", "As", "As", "As", "As", "As", "Ga", "Ga", "Ga", "Ga", "Ga", "Rh", "Rh", "Rh", "Rh", "Rh", "Si", "Si", "Si", "Si", "Si", "Si", "Si", "Si", "Rh", "Rh", "Rh", "Rh", "Rh", "Rh", "Rh", "Rh", "Si", "Si", "Si", "Si", "Si", "Si", "Si", "Si", "Rh", "Rh", "Rh", "Rh", "Rh", "Rh", "Rh", "Rh", "Si", "Si", "Si", "Si", "Si", "Si", "Si", "Si", "Rh", "Rh", "Rh", "Rh", "Rh", "Rh", "Rh", "Rh", "Si", "Si", "Si", "Si", "Si", "Si", "Si", "Si", "Rh", "Rh", "Rh", "Rh", "Rh", "Rh", "Rh", "Rh", "Si", "Si", "Si", "Si"], "cartesian_positions_angstrom": [[-2.77, 6.137, -14.735], [3.224, 8.177, -14.712], [1.237, 4.128, -14.685], [-0.818, 10.195, -14.664], [-0.305, 5.913, -14.524], [-6.354, 3.984, -14.494], [-2.323, 1.923, -14.476], [-4.32, 7.899, -14.439], [-0.317, 8.37, -13.167], [-4.354, 10.416, -13.153], [-2.318, 4.422, -13.112], [-6.372, 6.437, -12.957], [1.343, 6.626, -12.838], [-4.693, 4.608, -12.754], [-2.69, 8.546, -12.69], [-0.681, 2.638, -12.672], [-1.31, 6.409, -12.241], [-5.285, 8.415, -12.185], [-3.346, 2.297, -12.212], [-7.346, 4.338, -12.154], [-1.764, 10.59, -12.128], [2.342, 8.638, -11.954], [-3.742, 6.59, -11.84], [0.349, 4.762, -11.842], [-3.828, 3.867, -10.56], [-5.565, 6.116, -10.186], [1.438, 5.875, -9.978], [-2.189, 1.973, -9.94], [-2.249, 6.036, -9.908], [-1.703, 10.092, -9.821], [1.908, 7.925, -8.619], [-5.971, 4.147, -8.565], [-5.949, 7.98, -8.562], [-2.005, 3.997, -8.522], [-1.943, 8.038, -8.493], [3.972, 8.001, -7.178], [-3.984, 8.054, -7.088], [0.099, 3.96, -7.103], [-4.021, 4.035, -7.055], [0.009, 7.994, -7.04], [-4.008, 2.004, -5.671], [-3.996, 6.044, -5.667], [-4.005, 10.051, -5.693], [-0.021, 1.966, -5.705], [0.002, 5.969, -5.676], [2.005, 6.015, -4.253], [-2.005, 2.005, -4.253], [-2.005, 6.015, -4.253], [-2.005, 10.024, -4.253], [-6.015, 6.015, -4.253], [2.005, 8.019, -2.835], [-2.005, 4.01, -2.835], [-2.005, 8.019, -2.835], [-6.015, 4.01, -2.835], [2.005, 4.01, -2.835], [-4.01, 8.019, -1.418], [4.01, 8.019, -1.418], [0.0, 4.01, -1.418], [0.0, 8.019, -1.418], [-4.01, 4.01, -1.418], [-4.01, 10.024, 0.0], [0.0, 2.005, 0.0], [0.0, 6.015, 0.0], [-4.01, 2.005, 0.0], [-4.01, 6.015, 0.0], [-2.005, 6.015, 1.418], [-2.005, 10.024, 1.418], [-6.015, 6.015, 1.418], [2.005, 6.015, 1.418], [-2.005, 2.005, 1.418], [-2.005, 8.019, 2.835], [-6.015, 4.01, 2.835], [2.005, 4.01, 2.835], [2.005, 8.019, 2.835], [-2.005, 4.01, 2.835], [0.0, 4.01, 4.253], [0.0, 8.019, 4.253], [-4.01, 4.01, 4.253], [-4.01, 8.019, 4.253], [0.0, 0.0, 4.253], [0.063, 5.991, 5.669], [-3.999, 1.992, 5.646], [-4.029, 6.06, 5.722], [-4.09, 10.008, 5.675], [0.065, 2.019, 5.689], [-2.049, 9.881, 6.956], [-1.949, 6.046, 7.018], [-1.962, 1.949, 7.018], [1.995, 5.939, 7.225], [-6.004, 6.163, 7.255], [-6.057, 3.945, 8.326], [-2.029, 3.985, 8.345], [1.916, 8.012, 8.504], [-1.963, 8.011, 8.51], [1.814, 4.122, 9.007], [-0.027, 0.05, 9.688], [-3.984, 3.62, 9.68], [-3.413, 6.717, 10.052], [-0.024, 8.368, 10.033], [-0.419, 4.553, 10.082], [-5.543, 5.614, 10.282], [-5.337, 8.336, 11.442], [-1.36, 6.344, 11.62], [-3.475, 2.278, 11.69], [-7.538, 4.361, 11.941], [-1.121, 2.074, 11.947], [-5.104, 4.076, 11.987], [1.024, 6.095, 11.967], [-3.004, 8.192, 12.06], [-6.408, 6.395, 12.436], [-4.516, 10.321, 12.42], [-2.45, 4.328, 12.468], [-0.501, 8.365, 12.618], [0.026, 4.094, 12.771], [-3.966, 6.121, 12.866], [1.93, 8.084, 12.956], [-2.032, 10.145, 12.968], [-2.034, 2.645, 14.204], [-4.086, 8.66, 14.208], [-0.038, 6.615, 14.26], [-5.991, 4.657, 14.282], [-0.329, 0.783, 14.44], [-4.362, 2.802, 14.526], [-2.381, 6.797, 14.508], [1.6, 4.792, 14.507], [-4.99, 6.598, 15.157], [-3.011, 10.591, 15.189], [-1.001, 4.571, 15.152], [1.022, 8.576, 15.192], [2.548, 6.791, 15.479], [0.527, 2.798, 15.449], [-1.477, 8.794, 15.469], [-3.451, 4.805, 15.485], [-5.451, 8.279, 16.801], [-7.455, 4.291, 16.812], [-1.439, 6.289, 16.818], [-3.44, 2.269, 16.801], [0.902, 6.13, 17.077], [-1.096, 2.125, 17.078], [-3.109, 8.135, 17.085], [-5.114, 4.132, 17.068], [-4.498, 10.367, 17.747], [-6.503, 6.354, 17.746], [-0.489, 8.362, 17.754], [-2.489, 4.352, 17.751], [-0.006, 4.131, 18.035], [1.997, 8.145, 18.034], [-4.021, 6.136, 18.041], [-2.012, 10.152, 18.029], [-4.041, 8.658, 19.364], [-6.043, 4.644, 19.38], [-0.028, 6.645, 19.372], [-2.036, 2.646, 19.371], [1.636, 4.794, 19.654], [-0.367, 0.792, 19.648], [-2.371, 6.8, 19.649], [-4.379, 2.791, 19.654], [-4.991, 6.575, 20.334], [-2.981, 10.579, 20.335], [-0.98, 4.574, 20.342], [1.023, 8.58, 20.318], [2.551, 6.798, 20.586], [0.543, 2.794, 20.593], [-1.455, 8.797, 20.578], [-3.457, 4.794, 20.597], [-5.452, 8.293, 21.933], [-7.469, 4.292, 21.928], [-1.432, 6.317, 21.944], [-3.439, 2.261, 21.934], [0.913, 6.155, 22.214], [-1.094, 2.113, 22.226], [-3.099, 8.127, 22.232], [-5.114, 4.132, 22.189]]}, "structure_relaxed_in_r2scan": {"lattice_angstrom": [[4.01, 8.019, 0.0], [-8.019, 4.01, 0.0], [-1.731, 4.196, 37.592]], "species": ["Si", "Si", "Si", "Si", "Rh", "Rh", "Rh", "Rh", "Rh", "Rh", "Rh", "Rh", "Si", "Si", "Si", "Si", "Si", "Si", "Si", "Si", "Rh", "Rh", "Rh", "Rh", "Rh", "Ga", "Ga", "Ga", "Ga", "Ga", "As", "As", "As", "As", "As", "Ga", "Ga", "Ga", "Ga", "Ga", "As", "As", "As", "As", "As", "Ga", "Ga", "Ga", "Ga", "Ga", "As", "As", "As", "As", "As", "Ga", "Ga", "Ga", "Ga", "Ga", "As", "As", "As", "As", "As", "Ga", "Ga", "Ga", "Ga", "Ga", "As", "As", "As", "As", "As", "Ga", "Ga", "Ga", "Ga", "Ga", "As", "As", "As", "As", "As", "Ga", "Ga", "Ga", "Ga", "Ga", "As", "As", "As", "As", "As", "Ga", "Ga", "Ga", "Ga", "Ga", "Rh", "Rh", "Rh", "Rh", "Rh", "Si", "Si", "Si", "Si", "Si", "Si", "Si", "Si", "Rh", "Rh", "Rh", "Rh", "Rh", "Rh", "Rh", "Rh", "Si", "Si", "Si", "Si", "Si", "Si", "Si", "Si", "Rh", "Rh", "Rh", "Rh", "Rh", "Rh", "Rh", "Rh", "Si", "Si", "Si", "Si", "Si", "Si", "Si", "Si", "Rh", "Rh", "Rh", "Rh", "Rh", "Rh", "Rh", "Rh", "Si", "Si", "Si", "Si", "Si", "Si", "Si", "Si", "Rh", "Rh", "Rh", "Rh", "Rh", "Rh", "Rh", "Rh", "Si", "Si", "Si", "Si"], "cartesian_positions_angstrom": [[-2.78, 6.172, -14.723], [3.221, 8.217, -14.698], [1.228, 4.16, -14.656], [-0.818, 10.227, -14.683], [-0.331, 5.939, -14.551], [-6.353, 4.019, -14.481], [-2.352, 1.948, -14.519], [-4.33, 7.923, -14.421], [-0.306, 8.394, -13.195], [-4.317, 10.455, -13.155], [-2.298, 4.419, -13.114], [-6.346, 6.474, -12.901], [1.376, 6.665, -12.904], [-4.674, 4.631, -12.761], [-2.681, 8.576, -12.675], [-0.656, 2.666, -12.711], [-1.304, 6.439, -12.268], [-5.245, 8.461, -12.156], [-3.322, 2.306, -12.213], [-7.33, 4.365, -12.126], [-1.735, 10.62, -12.136], [2.375, 8.677, -11.992], [-3.702, 6.603, -11.834], [0.372, 4.844, -11.842], [-3.791, 3.868, -10.573], [-5.525, 6.097, -10.189], [1.345, 5.832, -9.869], [-2.208, 1.904, -9.934], [-2.186, 5.994, -9.921], [-1.631, 10.119, -9.82], [1.892, 7.897, -8.563], [-6.004, 4.16, -8.55], [-5.95, 7.931, -8.522], [-2.017, 3.956, -8.512], [-1.937, 8.034, -8.507], [3.964, 7.992, -7.168], [-3.965, 8.046, -7.092], [0.08, 3.937, -7.101], [-4.03, 4.034, -7.062], [-0.009, 7.984, -7.021], [-4.015, 2.005, -5.662], [-3.993, 6.042, -5.66], [-4.005, 10.042, -5.684], [-0.027, 1.952, -5.688], [-0.004, 5.956, -5.667], [2.005, 6.015, -4.253], [-2.005, 2.005, -4.253], [-2.005, 6.015, -4.253], [-2.005, 10.024, -4.253], [-6.015, 6.015, -4.253], [2.005, 8.019, -2.835], [-2.005, 4.01, -2.835], [-2.005, 8.019, -2.835], [-6.015, 4.01, -2.835], [2.005, 4.01, -2.835], [-4.01, 8.019, -1.418], [4.01, 8.019, -1.418], [0.0, 4.01, -1.418], [0.0, 8.019, -1.418], [-4.01, 4.01, -1.418], [-4.01, 10.024, 0.0], [0.0, 2.005, 0.0], [0.0, 6.015, 0.0], [-4.01, 2.005, 0.0], [-4.01, 6.015, 0.0], [-2.005, 6.015, 1.418], [-2.005, 10.024, 1.418], [-6.015, 6.015, 1.418], [2.005, 6.015, 1.418], [-2.005, 2.005, 1.418], [-2.005, 8.019, 2.835], [-6.015, 4.01, 2.835], [2.005, 4.01, 2.835], [2.005, 8.019, 2.835], [-2.005, 4.01, 2.835], [0.0, 4.01, 4.253], [0.0, 8.019, 4.253], [-4.01, 4.01, 4.253], [-4.01, 8.019, 4.253], [0.0, 0.0, 4.253], [0.076, 5.992, 5.661], [-3.99, 1.995, 5.64], [-4.024, 6.057, 5.71], [-4.085, 10.018, 5.669], [0.066, 2.017, 5.682], [-2.039, 9.874, 6.944], [-1.939, 6.045, 7.009], [-1.962, 1.947, 7.026], [2.004, 5.93, 7.237], [-5.992, 6.159, 7.254], [-6.049, 3.949, 8.321], [-2.029, 3.987, 8.344], [1.916, 8.012, 8.509], [-1.958, 8.014, 8.488], [1.816, 4.121, 9.012], [-0.016, 0.076, 9.696], [-3.975, 3.607, 9.688], [-3.394, 6.725, 10.057], [-0.031, 8.367, 10.034], [-0.395, 4.639, 10.059], [-5.542, 5.621, 10.292], [-5.338, 8.311, 11.436], [-1.358, 6.339, 11.654], [-3.469, 2.283, 11.704], [-7.531, 4.37, 11.956], [-1.127, 2.062, 11.967], [-5.096, 4.084, 11.99], [1.032, 6.11, 11.973], [-2.991, 8.207, 12.03], [-6.417, 6.397, 12.464], [-4.507, 10.324, 12.379], [-2.452, 4.308, 12.508], [-0.498, 8.373, 12.601], [0.016, 4.112, 12.748], [-3.964, 6.11, 12.841], [1.942, 8.09, 12.992], [-2.03, 10.16, 12.983], [-2.022, 2.625, 14.241], [-4.082, 8.641, 14.184], [-0.036, 6.598, 14.252], [-5.994, 4.649, 14.285], [-0.328, 0.781, 14.476], [-4.351, 2.798, 14.531], [-2.379, 6.793, 14.488], [1.603, 4.78, 14.509], [-4.984, 6.596, 15.165], [-3.016, 10.575, 15.203], [-0.991, 4.56, 15.158], [1.018, 8.555, 15.219], [2.556, 6.77, 15.484], [0.553, 2.791, 15.463], [-1.477, 8.78, 15.458], [-3.445, 4.809, 15.471], [-5.465, 8.293, 16.829], [-7.481, 4.304, 16.832], [-1.456, 6.308, 16.817], [-3.469, 2.292, 16.819], [0.88, 6.121, 17.072], [-1.122, 2.122, 17.054], [-3.128, 8.126, 17.084], [-5.14, 4.128, 17.05], [-4.514, 10.375, 17.777], [-6.523, 6.36, 17.774], [-0.506, 8.372, 17.776], [-2.507, 4.366, 17.767], [-0.05, 4.126, 18.014], [1.955, 8.141, 18.009], [-4.058, 6.128, 18.027], [-2.053, 10.143, 18.011], [-4.031, 8.623, 19.386], [-6.032, 4.611, 19.394], [-0.026, 6.618, 19.374], [-2.029, 2.617, 19.379], [1.641, 4.794, 19.614], [-0.359, 0.791, 19.602], [-2.363, 6.796, 19.62], [-4.372, 2.787, 19.62], [-4.987, 6.557, 20.352], [-2.984, 10.562, 20.34], [-0.977, 4.558, 20.35], [1.02, 8.568, 20.313], [2.561, 6.802, 20.551], [0.568, 2.792, 20.556], [-1.429, 8.797, 20.553], [-3.427, 4.789, 20.566], [-5.487, 8.327, 21.926], [-7.506, 4.306, 21.908], [-1.452, 6.335, 21.939], [-3.456, 2.273, 21.932], [0.887, 6.173, 22.191], [-1.111, 2.124, 22.194], [-3.13, 8.126, 22.181], [-5.146, 4.132, 22.126]]}}, {"contact_face": "(100)", "contact_strains_percent": [-4.3, -4.3], "area_angstrom2": 80.4, "formula": "As35Ga40Rh49Si48", "electron_barrier_eV": 0.67, "hole_barrier_eV": 0.55, "interface_energy_J_per_m2": 1.42, "rough_electron_barriers_at_the_semiconductors_upper_and_lower_faces_from_the_field_in_its_middle_eV": [0.49, 0.86], "k_mesh": [4, 4, 1], "largest_force_eV_per_angstrom": 0.087, "relaxation_settled": true, "thickest_mixed_layer_angstrom": 0.0, "contact_atoms": 97, "contact_atoms_over_3.6_angstrom_from_the_semiconductors": 70, "structure_from_the_learned_potential": {"lattice_angstrom": [[4.01, 8.019, 0.0], [-8.019, 4.01, 0.0], [3.032, -2.247, 37.668]], "species": ["Si", "Si", "Si", "Si", "Rh", "Rh", "Rh", "Rh", "Rh", "Rh", "Rh", "Rh", "Si", "Si", "Si", "Si", "Si", "Si", "Si", "Si", "Rh", "Rh", "Rh", "Rh", "Ga", "Ga", "Ga", "Ga", "Ga", "As", "As", "As", "As", "As", "Ga", "Ga", "Ga", "Ga", "Ga", "As", "As", "As", "As", "As", "Ga", "Ga", "Ga", "Ga", "Ga", "As", "As", "As", "As", "As", "Ga", "Ga", "Ga", "Ga", "Ga", "As", "As", "As", "As", "As", "Ga", "Ga", "Ga", "Ga", "Ga", "As", "As", "As", "As", "As", "Ga", "Ga", "Ga", "Ga", "Ga", "As", "As", "As", "As", "As", "Ga", "Ga", "Ga", "Ga", "Ga", "As", "As", "As", "As", "As", "Ga", "Ga", "Ga", "Ga", "Ga", "Rh", "Rh", "Rh", "Rh", "Rh", "Si", "Si", "Si", "Si", "Si", "Si", "Si", "Si", "Rh", "Rh", "Rh", "Rh", "Rh", "Rh", "Rh", "Rh", "Si", "Si", "Si", "Si", "Si", "Si", "Si", "Si", "Rh", "Rh", "Rh", "Rh", "Rh", "Rh", "Rh", "Rh", "Si", "Si", "Si", "Si", "Si", "Si", "Si", "Si", "Rh", "Rh", "Rh", "Rh", "Rh", "Rh", "Rh", "Rh", "Si", "Si", "Si", "Si", "Si", "Si", "Si", "Si", "Rh", "Rh", "Rh", "Rh", "Rh", "Rh", "Rh", "Rh", "Si", "Si", "Si", "Si"], "cartesian_positions_angstrom": [[-3.676, 3.484, -14.586], [2.377, 5.513, -14.54], [-1.677, 7.452, -14.528], [0.379, 1.489, -14.497], [-3.488, 5.926, -14.369], [2.609, 7.975, -14.326], [0.618, 3.95, -14.283], [-1.426, 9.98, -14.275], [-1.934, 3.916, -13.026], [0.137, 7.92, -13.005], [-3.931, 9.974, -12.907], [-5.895, 5.937, -12.807], [-2.11, 1.577, -12.633], [-4.133, 7.622, -12.591], [-0.062, 5.588, -12.56], [-6.118, 3.567, -12.512], [-1.887, 8.882, -12.105], [0.06, 3.023, -12.049], [2.164, 6.98, -11.996], [-3.844, 4.901, -11.981], [-2.134, 6.531, -11.991], [-4.116, 2.468, -11.729], [-0.141, 0.68, -11.711], [1.859, 4.579, -11.646], [-6.426, 5.845, -10.173], [-2.232, 1.933, -10.014], [-1.44, 10.089, -9.727], [-1.438, 6.108, -9.72], [1.046, 5.974, -9.673], [-6.04, 7.888, -8.715], [1.924, 7.987, -8.511], [-1.968, 3.976, -8.563], [-6.014, 4.063, -8.505], [-1.958, 8.093, -8.405], [-0.001, 3.936, -7.134], [-4.061, 8.021, -7.164], [3.974, 7.99, -7.116], [-3.96, 4.053, -7.109], [0.018, 8.055, -6.966], [-4.002, 2.065, -5.636], [-4.006, 6.044, -5.689], [-4.034, 10.002, -5.697], [0.003, 1.968, -5.674], [0.011, 5.966, -5.68], [2.005, 6.015, -4.253], [-2.005, 2.005, -4.253], [-2.005, 6.015, -4.253], [-2.005, 10.024, -4.253], [-6.015, 6.015, -4.253], [2.005, 8.019, -2.835], [-2.005, 4.01, -2.835], [-2.005, 8.019, -2.835], [-6.015, 4.01, -2.835], [2.005, 4.01, -2.835], [-4.01, 8.019, -1.418], [4.01, 8.019, -1.418], [0.0, 4.01, -1.418], [0.0, 8.019, -1.418], [-4.01, 4.01, -1.418], [-4.01, 10.024, 0.0], [0.0, 2.005, 0.0], [0.0, 6.015, 0.0], [-4.01, 2.005, 0.0], [-4.01, 6.015, 0.0], [-2.005, 6.015, 1.418], [-2.005, 10.024, 1.418], [-6.015, 6.015, 1.418], [2.005, 6.015, 1.418], [-2.005, 2.005, 1.418], [-2.005, 8.019, 2.835], [-6.015, 4.01, 2.835], [2.005, 4.01, 2.835], [2.005, 8.019, 2.835], [-2.005, 4.01, 2.835], [0.0, 4.01, 4.253], [0.0, 8.019, 4.253], [-4.01, 4.01, 4.253], [-4.01, 8.019, 4.253], [0.0, 0.0, 4.253], [-0.029, 6.027, 5.667], [-3.966, 2.004, 5.68], [-4.04, 6.019, 5.692], [-4.016, 10.025, 5.675], [0.031, 1.984, 5.701], [-1.985, 10.02, 7.04], [1.976, 6.007, 7.066], [-1.956, 2.104, 7.107], [-2.037, 6.047, 7.082], [-6.008, 5.976, 7.168], [-2.026, 8.069, 8.498], [2.019, 8.026, 8.535], [1.845, 4.04, 8.56], [-1.986, 4.084, 8.562], [-5.918, 3.91, 8.602], [-4.099, 8.251, 9.822], [-0.016, 7.816, 9.922], [-3.962, 11.81, 9.928], [-3.889, 3.477, 9.994], [-0.123, 4.478, 10.172], [2.169, 6.162, 10.542], [-2.748, 2.345, 11.83], [-0.543, 6.291, 11.842], [-6.639, 4.328, 11.933], [-4.569, 8.237, 12.142], [-6.341, 6.66, 12.155], [-4.328, 10.677, 12.218], [-2.381, 4.712, 12.198], [-0.396, 8.714, 12.253], [-0.624, 1.311, 12.663], [1.426, 5.303, 12.723], [-2.557, 7.23, 12.683], [-4.657, 3.27, 12.814], [-0.369, 3.704, 12.958], [1.649, 7.797, 13.116], [-4.362, 5.657, 13.134], [-2.366, 9.738, 13.173], [-6.923, 5.75, 14.457], [-0.908, 7.687, 14.459], [-2.87, 3.7, 14.47], [-4.911, 9.772, 14.51], [-5.059, 7.409, 14.654], [-1.051, 5.343, 14.685], [-3.065, 11.429, 14.72], [0.954, 9.376, 14.742], [-2.837, 8.762, 15.409], [1.158, 6.776, 15.387], [-4.843, 4.764, 15.392], [-0.837, 2.752, 15.38], [0.936, 4.293, 15.658], [-3.057, 6.287, 15.681], [2.954, 8.31, 15.708], [-1.043, 10.301, 15.685], [-4.564, 8.309, 17.022], [-0.54, 6.306, 17.021], [-6.552, 4.315, 17.024], [-2.552, 2.301, 17.04], [-6.41, 6.654, 17.282], [-2.396, 4.641, 17.288], [-4.404, 10.65, 17.282], [-0.39, 8.647, 17.29], [1.389, 5.256, 17.956], [-2.623, 7.26, 17.955], [-0.616, 1.251, 17.968], [-4.63, 3.254, 17.971], [-4.408, 5.738, 18.251], [-0.392, 3.731, 18.247], [-2.406, 9.744, 18.237], [1.609, 7.737, 18.255], [-4.918, 9.719, 19.585], [-0.913, 7.713, 19.575], [-6.934, 5.71, 19.59], [-2.908, 3.71, 19.583], [-5.071, 7.375, 19.864], [-1.056, 5.373, 19.868], [-3.066, 11.383, 19.865], [0.945, 9.384, 19.861], [-2.836, 8.77, 20.54], [1.164, 6.761, 20.538], [-4.84, 4.756, 20.532], [-0.838, 2.758, 20.562], [0.947, 4.288, 20.804], [-3.055, 6.284, 20.806], [2.949, 8.287, 20.818], [-1.056, 10.294, 20.787], [-4.554, 8.292, 22.146], [-0.548, 6.318, 22.164], [-6.539, 4.29, 22.14], [-2.597, 2.3, 22.15], [-6.396, 6.636, 22.42], [-2.417, 4.649, 22.434], [-4.404, 10.644, 22.423], [-0.388, 8.664, 22.45]]}, "structure_relaxed_in_r2scan": {"lattice_angstrom": [[4.01, 8.019, 0.0], [-8.019, 4.01, 0.0], [3.029, -2.242, 37.611]], "species": ["Si", "Si", "Si", "Si", "Rh", "Rh", "Rh", "Rh", "Rh", "Rh", "Rh", "Rh", "Si", "Si", "Si", "Si", "Si", "Si", "Si", "Si", "Rh", "Rh", "Rh", "Rh", "Ga", "Ga", "Ga", "Ga", "Ga", "As", "As", "As", "As", "As", "Ga", "Ga", "Ga", "Ga", "Ga", "As", "As", "As", "As", "As", "Ga", "Ga", "Ga", "Ga", "Ga", "As", "As", "As", "As", "As", "Ga", "Ga", "Ga", "Ga", "Ga", "As", "As", "As", "As", "As", "Ga", "Ga", "Ga", "Ga", "Ga", "As", "As", "As", "As", "As", "Ga", "Ga", "Ga", "Ga", "Ga", "As", "As", "As", "As", "As", "Ga", "Ga", "Ga", "Ga", "Ga", "As", "As", "As", "As", "As", "Ga", "Ga", "Ga", "Ga", "Ga", "Rh", "Rh", "Rh", "Rh", "Rh", "Si", "Si", "Si", "Si", "Si", "Si", "Si", "Si", "Rh", "Rh", "Rh", "Rh", "Rh", "Rh", "Rh", "Rh", "Si", "Si", "Si", "Si", "Si", "Si", "Si", "Si", "Rh", "Rh", "Rh", "Rh", "Rh", "Rh", "Rh", "Rh", "Si", "Si", "Si", "Si", "Si", "Si", "Si", "Si", "Rh", "Rh", "Rh", "Rh", "Rh", "Rh", "Rh", "Rh", "Si", "Si", "Si", "Si", "Si", "Si", "Si", "Si", "Rh", "Rh", "Rh", "Rh", "Rh", "Rh", "Rh", "Rh", "Si", "Si", "Si", "Si"], "cartesian_positions_angstrom": [[-3.692, 3.456, -14.543], [2.361, 5.484, -14.483], [-1.695, 7.433, -14.487], [0.369, 1.467, -14.47], [-3.504, 5.89, -14.369], [2.611, 7.948, -14.302], [0.609, 3.898, -14.286], [-1.432, 9.934, -14.267], [-1.933, 3.923, -13.016], [0.142, 7.936, -12.992], [-3.91, 10.0, -12.876], [-5.886, 5.931, -12.766], [-2.105, 1.578, -12.612], [-4.136, 7.643, -12.634], [-0.069, 5.602, -12.589], [-6.106, 3.583, -12.554], [-1.883, 8.872, -12.065], [0.063, 3.045, -12.027], [2.159, 6.997, -11.96], [-3.838, 4.892, -11.929], [-2.158, 6.53, -12.027], [-4.124, 2.467, -11.731], [-0.132, 0.716, -11.671], [1.858, 4.603, -11.71], [-6.422, 5.905, -10.161], [-2.23, 1.948, -9.997], [-1.41, 10.087, -9.704], [-1.436, 6.106, -9.749], [1.051, 5.952, -9.671], [-6.028, 7.898, -8.662], [1.934, 7.984, -8.516], [-1.975, 3.982, -8.557], [-6.015, 4.077, -8.514], [-1.966, 8.09, -8.394], [-0.001, 3.927, -7.128], [-4.049, 8.031, -7.138], [3.973, 7.997, -7.125], [-3.956, 4.058, -7.112], [0.017, 8.052, -6.971], [-4.006, 2.067, -5.638], [-4.004, 6.042, -5.678], [-4.03, 10.018, -5.686], [0.001, 1.966, -5.666], [0.007, 5.964, -5.673], [2.005, 6.015, -4.253], [-2.005, 2.005, -4.253], [-2.005, 6.015, -4.253], [-2.005, 10.024, -4.253], [-6.015, 6.015, -4.253], [2.005, 8.019, -2.835], [-2.005, 4.01, -2.835], [-2.005, 8.019, -2.835], [-6.015, 4.01, -2.835], [2.005, 4.01, -2.835], [-4.01, 8.019, -1.418], [4.01, 8.019, -1.418], [0.0, 4.01, -1.418], [0.0, 8.019, -1.418], [-4.01, 4.01, -1.418], [-4.01, 10.024, 0.0], [0.0, 2.005, 0.0], [0.0, 6.015, 0.0], [-4.01, 2.005, 0.0], [-4.01, 6.015, 0.0], [-2.005, 6.015, 1.418], [-2.005, 10.024, 1.418], [-6.015, 6.015, 1.418], [2.005, 6.015, 1.418], [-2.005, 2.005, 1.418], [-2.005, 8.019, 2.835], [-6.015, 4.01, 2.835], [2.005, 4.01, 2.835], [2.005, 8.019, 2.835], [-2.005, 4.01, 2.835], [0.0, 4.01, 4.253], [0.0, 8.019, 4.253], [-4.01, 4.01, 4.253], [-4.01, 8.019, 4.253], [0.0, 0.0, 4.253], [-0.029, 6.03, 5.661], [-3.958, 1.999, 5.671], [-4.036, 6.021, 5.688], [-4.018, 10.019, 5.669], [0.039, 1.978, 5.683], [-1.977, 10.002, 7.027], [1.971, 5.989, 7.073], [-1.939, 2.081, 7.101], [-2.035, 6.057, 7.087], [-6.009, 5.961, 7.16], [-2.035, 8.074, 8.516], [2.045, 8.013, 8.519], [1.826, 3.998, 8.547], [-1.932, 4.075, 8.523], [-5.899, 3.894, 8.557], [-4.142, 8.351, 9.814], [0.016, 7.838, 9.92], [-3.911, 11.792, 9.924], [-3.842, 3.386, 9.892], [-0.118, 4.483, 10.21], [2.158, 6.182, 10.577], [-2.814, 2.367, 11.829], [-0.558, 6.32, 11.848], [-6.665, 4.33, 11.973], [-4.577, 8.26, 12.158], [-6.333, 6.651, 12.164], [-4.348, 10.711, 12.223], [-2.403, 4.732, 12.179], [-0.434, 8.722, 12.272], [-0.63, 1.325, 12.696], [1.413, 5.311, 12.736], [-2.577, 7.223, 12.72], [-4.693, 3.275, 12.896], [-0.375, 3.706, 12.912], [1.635, 7.815, 13.117], [-4.386, 5.663, 13.168], [-2.404, 9.725, 13.201], [-6.912, 5.78, 14.5], [-0.889, 7.711, 14.49], [-2.84, 3.721, 14.466], [-4.91, 9.787, 14.519], [-5.068, 7.426, 14.679], [-1.043, 5.364, 14.672], [-3.065, 11.457, 14.721], [0.956, 9.398, 14.742], [-2.835, 8.77, 15.444], [1.163, 6.792, 15.414], [-4.834, 4.768, 15.424], [-0.827, 2.778, 15.417], [0.938, 4.332, 15.661], [-3.054, 6.301, 15.675], [2.955, 8.332, 15.698], [-1.041, 10.328, 15.67], [-4.59, 8.287, 17.037], [-0.567, 6.292, 17.046], [-6.581, 4.294, 17.055], [-2.578, 2.292, 17.057], [-6.411, 6.634, 17.254], [-2.39, 4.63, 17.28], [-4.405, 10.637, 17.265], [-0.388, 8.636, 17.274], [1.378, 5.246, 17.987], [-2.635, 7.248, 17.98], [-0.631, 1.24, 17.998], [-4.642, 3.239, 18.002], [-4.407, 5.702, 18.226], [-0.388, 3.694, 18.223], [-2.402, 9.705, 18.207], [1.61, 7.707, 18.228], [-4.886, 9.742, 19.6], [-0.881, 7.732, 19.588], [-6.899, 5.732, 19.604], [-2.878, 3.728, 19.6], [-5.071, 7.397, 19.821], [-1.052, 5.391, 19.821], [-3.069, 11.402, 19.817], [0.943, 9.402, 19.821], [-2.824, 8.779, 20.54], [1.178, 6.776, 20.546], [-4.826, 4.769, 20.537], [-0.816, 2.774, 20.579], [0.952, 4.329, 20.765], [-3.058, 6.32, 20.76], [2.946, 8.326, 20.781], [-1.064, 10.327, 20.752], [-4.568, 8.273, 22.141], [-0.573, 6.303, 22.152], [-6.562, 4.268, 22.124], [-2.622, 2.276, 22.14], [-6.406, 6.622, 22.366], [-2.428, 4.63, 22.364], [-4.4, 10.631, 22.374], [-0.401, 8.647, 22.409]]}}], "notes_on_the_results": {"notes": ["the search could add or remove atoms at the chemical potentials given, as if from a reservoir, and the interface energy includes what that gained; had the two crystals been their only source, with pure elements left over, the same cells would give 1.77 J/m², or less if those elements reacted in turn", "the calculated gap is 0.2 to 0.4 eV narrower than the measured one"]}, "run_times": ["structure search with the learned potential PET-MAD, 4 runs (172 to 192 atoms): 916 to 1,257 s each on 16 vCPUs (AMD EPYC).", "r²SCAN relaxation in our DFT code, 4 runs (172 to 192 atoms): 223 to 577 s each on 16 vCPUs (AMD EPYC, Intel Xeon).", "r²SCAN single point in our DFT code (185 atoms): 266 s on 60 vCPUs (AMD EPYC).", "r²SCAN single point in our DFT code, 3 runs (172 to 192 atoms): 112 to 178 s each on 60 vCPUs (AMD EPYC, Intel Xeon)."]}